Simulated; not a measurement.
{"formula": "Rb", "space_group": "Im-3m", "property": "relaxed structure and ground state", "method": {"name": "rev-vdW-DF2", "program": "VASP 6.6.1", "in_general": "The crystal is relaxed with density functional theory in VASP, a plane-wave PAW code, using rev-vdW-DF2, a nonlocal van der Waals functional, with spin. DFT starts from a learned potential's guess (PET-MAD or PET-OMat) where that lies near the starting structure, and from the starting structure too where the guess goes far. A few collinear magnetic orders are tried wherever a moment survives, and the relaxation keeps the starting symmetry unless such an order lowers it. All this is at 0 K, for perfectly ordered crystals, without zero-point energy, spin–orbit coupling or a Hubbard U. VASP gives the energies, forces and stresses, and our own optimiser moves the atoms and the cell, with the stress corrected for the finite cutoff."}, "structure": {"cell": {"a": 5.547}, "sites": [["Rb", "2a", 0, 0, 0]], "relaxed_in": "rev-vdW-DF2", "starting_structure": "a measured one from the Crystallography Open Database", "before_relaxation": {"space_group": "Im-3m", "cell": {"a": 5.609}, "sites": [["Rb", "2a", 0, 0, 0]]}}, "values": {"volume_Å3_per_atom": 85.34, "density_g_per_cm3": 1.66, "formation_energy_eV_per_atom": 0.0, "band_gap_eV": 0.0, "magnetic_order": "none"}, "measured": ["Measured at 77 K: a = 5.609 Å (Kelly and Pearson, Canadian Journal of Physics, 1955; COD 9012877). The relaxed volume is 3.3% smaller."], "notes_on_the_results": {"notes": ["Relaxed Rb: space group Im-3m, 1 atom in the primitive cell, 85.34 Å³ per atom, 1.66 g/cm³", "Neighbours: Rb has 8 Rb at 4.80 Å [cube].", "Formation energy: 0.000 eV per atom, from bcc Rb (space group Im-3m).", "Magnetism: no moments survive from a start with parallel spins. The first, coarse run had moments, which died in the relaxation.", "Band gap (rev-vdW-DF2): none, so it is a metal. The density of states at the Fermi level, averaged over about 0.1 eV, is 0.90 per eV per atom."]}, "run_times": {"this_calculation": ["VASP, rev-vdW-DF2 single point (1 atom, 4×4×4 k-mesh, spin-polarised, light settings): 14 s on 16 vCPUs (AMD EPYC).", "The learned potential PET-OMat, finite-difference Hessian to precondition DFT's relaxation, 3 runs (1 atom): 9 to 12 s each on 4 vCPUs (Intel Xeon), summing to 30 s.", "VASP, rev-vdW-DF2 relaxation, 3 runs (1 atom): from 46 s (11×11×11 k-mesh, 3 steps) to 84 s (8×8×8 k-mesh, spin-polarised, 4 steps) on 16 vCPUs (AMD EPYC), summing to 3.2 min.", "VASP, rev-vdW-DF2 single point with band energies (1 atom, 8×8×8 k-mesh, bands at 68 k-points): 18 s on 16 vCPUs (Intel Xeon).", "Together these used 62 vCPU-minutes."]}}